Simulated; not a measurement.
{"layers_of": "Mo", "formula": "Mo", "series": "Only the coverage changes.", "face": "Mo(110)", "about": "Part of a network of reactions for the thermal atomic layer deposition of Mo on itself. The slab was cut from the crystal at rev-vdW-DF2's lattice (a = 3.149 Å), and is 6.7 Å thick, with its lowest 50% of atoms held. In rev-vdW-DF2's tests of this slab with Cl, CO and an adatom, a finer k-mesh than the energies' moved an energy of adsorption by up to 0.03 eV (1.5%), a wider cell (where the site was the same) by 0.02 eV (0.8%), and more held layers by 0.02 eV (0.9%), where the percentages are of those energies' mean size. ", "method": "Plane-wave PAW DFT in our DFT code. rev-vdW-DF2 made the structures and vibrations, from starts that learned potentials proposed, and r²SCAN+rVV10, optB88-vdW and RPBE are single points on those structures. optB88-vdW is close kin to rev-vdW-DF2, so their agreement shows little. RPBE has no dispersion, so it binds large fragments too weakly, to the slab and to each other. A star marks what is adsorbed. Energies are electronic, with no zero-point energy unless they say so. PET-MAD ran with D3 dispersion. The slab is Mo64, with its lowest 32 atoms held, in a cell of 1.12 nm² by 22.5 Å, with a dipole correction. Its k-mesh is 2×2 shifted for structures and 3×3 for energies, which are extrapolated from a Gaussian smearing of 0.2 eV. Each energy had a search for lower electronic states. rev-vdW-DF2's also tested for a magnet, and the other methods have spin only where it found one. Each layer is the lowest that was found with every copy whole and touching the slab, and with no atom of the slab over about 1.8 Å from its site. It has to repeat with the cell, so an order that doesn't fit is missed. Copies may not come within bonding distance, of about 1.25 single bonds, except by metal, Si or B atoms, or as bare P. Nothing here tests a layer against breaking up, or against a compound of the film.", "known_errors": ["Against 9 binding energies of H, O and small molecules on Ru, Rh and Ir, derived from measurements, the mean absolute error was 0.33 eV (29% of the mean size) in rev-vdW-DF2, 0.49 (43%) in r²SCAN+rVV10, 0.33 (29%) in optB88-vdW and 0.29 (25%) in RPBE. In rev-vdW-DF2, all of them were too strong. RPBE's error is mostly that of NH₃ and two alkanes, which it binds too weakly or not at all. In rev-vdW-DF2, 7 differences between them of over 0.2 eV (0.61 on average) were 25% off, and 100% had the right sign. So rev-vdW-DF2 missed our pass mark (0.2 eV and 25%, with differences under 50% off and 85% right in sign). Trends between faces are barely tested. No measured case had a halogen, a precursor or a large ligand, or was on Mo or a compound.", "Against the 7 densest layers seen in vacuum on Ru and Rh, the mean absolute error was 0.10 of a layer (17% of the mean size) in rev-vdW-DF2, 0.14 (23%) in r²SCAN+rVV10, 0.10 (17%) in optB88-vdW and 0.08 (14%) in RPBE. Ours end where one more molecule binds by under 30 kT, partly at assumed temperatures, and Cl's and Br's were 56% and 31% too dense in rev-vdW-DF2, though slow sticking may limit the measured ones. Against 2 measured falls of binding with coverage on Ru, the mean absolute error was 0.18 eV (41% of the mean size) in rev-vdW-DF2, 0.15 (34%) in r²SCAN+rVV10, 0.18 (40%) in optB88-vdW and 0.07 (16%) in RPBE. So rev-vdW-DF2 met our pass mark (20% in the layers, and 0.2 eV and 50% in the falls). No measured case was of a large ligand, or on Mo or a compound.", "For 42 random fragments and faces, a search twice as long from another seed differed by 0.010 eV a copy on average over 216 counts (4% of their mean change with coverage), and 0.24 at worst, where no atom of the slab had moved by over 0.8 Å. Where one had, it was 0.037 eV a copy on average over 69 counts (11% of their mean change with coverage), and 0.23 at worst.", "In 54 random cases with no spin in the narrower cells, VASP's r²SCAN+rVV10 gave the changes in a copy's mean energy with coverage within 0.011 eV of this program's on average (2.4% of their mean size), and 0.05 eV at worst."], "search": "At each count the learned potential PET-MAD began 64 to 80 relaxations, of ordered and random arrangements and of changes to the lowest. Another learned potential also ranked the lowest, with short anneals. DFT relaxed up to 4 of each count, and a lower one may exist.", "reaction": "Mo(solid) → Mo*", "how_to_read": "A further copy's energy is the mean for those added since the row before. Structures have z from the clean slab's highest atom. Only the last listed copy vibrates, with everything else still, and it needn't be a typical one.", "clean_face_in_rev-vdW-DF2": {"sides_Å": [[10.91, 0.0], [-3.64, 10.28]], "repeats_of_its_smallest_cell": 16, "work_function_eV": 4.84, "highest_atoms_Å": "Mo 0.00 0.00 -2.14; Mo -0.91 2.57 -2.14; Mo -1.82 5.14 -2.14; Mo -2.73 7.71 -2.14; Mo 2.73 0.00 -2.14; Mo 1.82 2.57 -2.14; Mo 0.91 5.14 -2.14; Mo 0.00 7.71 -2.14; Mo 5.45 0.00 -2.14; Mo 4.54 2.57 -2.14; Mo 3.64 5.14 -2.14; Mo 2.73 7.71 -2.14; Mo 8.18 0.00 -2.14; Mo 7.27 2.57 -2.14; Mo 6.36 5.14 -2.14; Mo 5.45 7.71 -2.14; Mo 0.91 1.28 0.00; Mo 0.00 3.86 0.00; Mo -0.91 6.43 0.00; Mo -1.82 9.00 0.00; Mo 3.64 1.29 0.00; Mo 2.73 3.86 0.00; Mo 1.82 6.43 0.00; Mo 0.91 9.00 0.00; Mo 6.36 1.29 0.00; Mo 5.45 3.86 0.00; Mo 4.54 6.43 0.00; Mo 3.64 9.00 0.00; Mo 9.09 1.29 0.00; Mo 8.18 3.86 0.00; Mo 7.27 6.43 0.00; Mo 6.36 9.00 0.00"}, "layers": [{"copies": 1, "per_nm²": 0.9, "each_further_copy_eV": {"rev-vdW-DF2": 1.12, "r²SCAN+rVV10": 1.18, "optB88-vdW": 1.03, "RPBE": 0.99, "range": "0.19 eV, 18% of their mean size (0.15 eV without RPBE)", "signs": "agree"}, "in_rev-vdW-DF2": {"copies_by_their_bonds": {"Mo to 4 Mo": 1}, "bonds_to_the_slab_Å": {"Mo–Mo": "2.39 to 2.81"}, "mean_bader_charge_e": -0.1, "work_function_eV": 4.5, "largest_move_of_a_slab_atom_Å": 0.09, "the_last_copy's_wavenumbers_cm-1": "57 136 233", "structure_Å": "Mo 2.73 7.71 1.80"}}, {"copies": 4, "per_nm²": 3.6, "each_further_copy_eV": {"rev-vdW-DF2": 0.55, "r²SCAN+rVV10": 0.59, "optB88-vdW": 0.52, "RPBE": 0.49, "range": "0.10 eV, 19% of their mean size (0.07 eV without RPBE)", "signs": "agree"}, "mean_of_all_copies_eV": {"rev-vdW-DF2": 0.69, "r²SCAN+rVV10": 0.74, "optB88-vdW": 0.64, "RPBE": 0.61}, "in_rev-vdW-DF2": {"copies_by_their_bonds": {"Mo to 4 Mo": 4}, "bonds_to_the_slab_Å": {"Mo–Mo": "2.53 to 3.14"}, "to_the_nearest_other_copy_Å": "2.56", "contacts_of_bonding_length_between_copies": {"Mo–Mo": 5}, "mean_bader_charge_e": -0.07, "work_function_eV": 4.12, "largest_move_of_a_slab_atom_Å": 0.1, "the_last_copy's_wavenumbers_cm-1": "113 125 209", "structure_Å": "Mo 0.95 5.20 2.05; Mo 2.68 7.65 2.05; Mo 3.51 5.23 2.07; Mo 0.13 7.62 2.07"}}, {"copies": 6, "per_nm²": 5.3, "each_further_copy_eV": {"rev-vdW-DF2": 0.47, "r²SCAN+rVV10": 0.52, "optB88-vdW": 0.44, "RPBE": 0.45, "range": "0.08 eV, 17% of their mean size (0.08 eV without RPBE)", "signs": "agree"}, "mean_of_all_copies_eV": {"rev-vdW-DF2": 0.62, "r²SCAN+rVV10": 0.67, "optB88-vdW": 0.58, "RPBE": 0.56}, "in_rev-vdW-DF2": {"copies_by_their_bonds": {"Mo to 4 Mo": 6}, "bonds_to_the_slab_Å": {"Mo–Mo": "2.49 to 3.13"}, "to_the_nearest_other_copy_Å": "2.51", "contacts_of_bonding_length_between_copies": {"Mo–Mo": 9}, "mean_bader_charge_e": -0.09, "work_function_eV": 4.09, "largest_move_of_a_slab_atom_Å": 0.12, "the_last_copy's_wavenumbers_cm-1": "110 128 184", "structure_Å": "Mo 4.60 2.47 2.10; Mo 1.90 2.44 2.07; Mo 5.40 0.10 2.10; Mo 7.27 2.51 2.06; Mo 8.10 0.13 2.07; Mo 2.73 0.07 2.06"}}, {"copies": 8, "per_nm²": 7.1, "each_further_copy_eV": {"rev-vdW-DF2": -0.1, "r²SCAN+rVV10": -0.1, "optB88-vdW": -0.1, "RPBE": -0.09, "range": "0.01 eV, of values near zero (0.00 eV without RPBE)", "signs": "agree"}, "mean_of_all_copies_eV": {"rev-vdW-DF2": 0.44, "r²SCAN+rVV10": 0.47, "optB88-vdW": 0.41, "RPBE": 0.4}, "in_rev-vdW-DF2": {"copies_by_their_bonds": {"Mo to 4 Mo": 8}, "bonds_to_the_slab_Å": {"Mo–Mo": "2.58 to 3.08"}, "to_the_nearest_other_copy_Å": "2.54", "contacts_of_bonding_length_between_copies": {"Mo–Mo": 16}, "mean_bader_charge_e": -0.09, "work_function_eV": 4.36, "largest_move_of_a_slab_atom_Å": 0.11, "the_last_copy's_wavenumbers_cm-1": "124 140 175", "structure_Å": "Mo 4.61 2.49 2.12; Mo 1.88 2.49 2.12; Mo 5.39 0.08 2.12; Mo 7.34 2.49 2.12; Mo 8.12 0.08 2.12; Mo 2.66 0.08 2.12; Mo -3.70 10.36 2.12; Mo -0.84 2.49 2.12"}}, {"copies": 10, "per_nm²": 8.9, "each_further_copy_eV": {"rev-vdW-DF2": 0.25, "r²SCAN+rVV10": 0.25, "optB88-vdW": 0.25, "RPBE": 0.26, "range": "0.01 eV, 4% of their mean size (0.00 eV without RPBE)", "signs": "agree"}, "mean_of_all_copies_eV": {"rev-vdW-DF2": 0.4, "r²SCAN+rVV10": 0.43, "optB88-vdW": 0.37, "RPBE": 0.37}, "in_rev-vdW-DF2": {"copies_by_their_bonds": {"Mo to 4 Mo": 10}, "bonds_to_the_slab_Å": {"Mo–Mo": "2.51 to 3.17"}, "to_the_nearest_other_copy_Å": "2.49 to 2.65", "contacts_of_bonding_length_between_copies": {"Mo–Mo": 21}, "mean_bader_charge_e": -0.08, "work_function_eV": 4.33, "largest_move_of_a_slab_atom_Å": 0.13, "the_last_copy's_wavenumbers_cm-1": "125 133 172", "structure_Å": "Mo 5.47 0.02 2.14; Mo 2.66 0.08 2.15; Mo 5.32 7.81 2.11; Mo 7.26 2.50 2.12; Mo 8.18 0.01 2.19; Mo 10.03 2.45 2.13; Mo 2.83 7.80 2.11; Mo 1.86 2.48 2.14; Mo 10.84 0.05 2.19; Mo 4.55 2.50 2.13"}}, {"copies": 12, "per_nm²": 10.7, "each_further_copy_eV": {"rev-vdW-DF2": -0.45, "r²SCAN+rVV10": -0.48, "optB88-vdW": -0.43, "RPBE": -0.43, "range": "0.05 eV, 11% of their mean size (0.05 eV without RPBE)", "signs": "agree"}, "mean_of_all_copies_eV": {"rev-vdW-DF2": 0.26, "r²SCAN+rVV10": 0.28, "optB88-vdW": 0.24, "RPBE": 0.24}, "in_rev-vdW-DF2": {"copies_by_their_bonds": {"Mo to 4 Mo": 12}, "bonds_to_the_slab_Å": {"Mo–Mo": "2.57 to 3.13"}, "to_the_nearest_other_copy_Å": "2.52 to 2.73", "contacts_of_bonding_length_between_copies": {"Mo–Mo": 29}, "mean_bader_charge_e": -0.08, "work_function_eV": 4.49, "largest_move_of_a_slab_atom_Å": 0.16, "the_last_copy's_wavenumbers_cm-1": "123 143 176", "structure_Å": "Mo 5.40 0.12 2.16; Mo 4.62 2.51 2.20; Mo 2.65 0.06 2.20; Mo 10.93 -0.02 2.22; Mo 7.25 2.59 2.22; Mo 1.87 2.46 2.16; Mo 6.44 5.09 2.20; Mo 8.20 0.03 2.17; Mo 9.98 2.54 2.17; Mo 8.10 7.77 2.19; Mo 8.96 5.16 2.16; Mo 5.58 7.70 2.16"}}, {"copies": 14, "per_nm²": 12.5, "each_further_copy_eV": {"rev-vdW-DF2": -0.38, "r²SCAN+rVV10": -0.42, "optB88-vdW": -0.35, "RPBE": -0.33, "range": "0.09 eV, 24% of their mean size (0.07 eV without RPBE)", "signs": "agree"}, "mean_of_all_copies_eV": {"rev-vdW-DF2": 0.17, "r²SCAN+rVV10": 0.18, "optB88-vdW": 0.16, "RPBE": 0.16}, "in_rev-vdW-DF2": {"copies_by_their_bonds": {"Mo to 4 Mo": 14}, "bonds_to_the_slab_Å": {"Mo–Mo": "2.52 to 3.13"}, "to_the_nearest_other_copy_Å": "2.52 to 2.73", "contacts_of_bonding_length_between_copies": {"Mo–Mo": 37}, "mean_bader_charge_e": -0.08, "work_function_eV": 4.59, "largest_move_of_a_slab_atom_Å": 0.13, "the_last_copy's_wavenumbers_cm-1": "123 145 175", "structure_Å": "Mo 6.35 5.21 2.18; Mo -1.79 5.22 2.15; Mo 0.95 5.17 2.17; Mo 3.68 5.13 2.22; Mo 7.28 10.22 2.18; Mo -0.95 10.30 2.22; Mo 1.77 10.26 2.17; Mo 4.52 10.21 2.15; Mo -0.01 7.74 2.21; Mo 2.73 7.68 2.21; Mo 5.46 7.69 2.22; Mo 8.17 7.74 2.22; Mo 4.44 2.61 2.22; Mo 1.92 2.53 2.22"}}, {"copies": 16, "per_nm²": 14.3, "each_further_copy_eV": {"rev-vdW-DF2": -1.25, "r²SCAN+rVV10": -1.38, "optB88-vdW": -1.16, "RPBE": -1.21, "range": "0.22 eV, 18% of their mean size (0.22 eV without RPBE)", "signs": "agree"}, "mean_of_all_copies_eV": {"rev-vdW-DF2": -0.01, "r²SCAN+rVV10": -0.02, "optB88-vdW": -0.01, "RPBE": -0.01}, "in_rev-vdW-DF2": {"copies_by_their_bonds": {"Mo to 4 Mo": 16}, "bonds_to_the_slab_Å": {"Mo–Mo": "2.65 to 3.08"}, "to_the_nearest_other_copy_Å": "2.72 to 2.73", "contacts_of_bonding_length_between_copies": {"Mo–Mo": 48}, "mean_bader_charge_e": -0.07, "work_function_eV": 4.77, "largest_move_of_a_slab_atom_Å": 0.1, "the_last_copy's_wavenumbers_cm-1": "128 148 159", "structure_Å": "Mo 3.64 5.14 2.23; Mo 0.00 7.71 2.23; Mo 1.82 2.57 2.23; Mo 9.09 5.14 2.23; Mo 2.73 7.71 2.23; Mo 4.55 2.57 2.23; Mo 8.18 7.71 2.23; Mo 1.82 10.28 2.23; Mo 5.45 7.71 2.23; Mo 6.36 5.14 2.23; Mo 2.73 0.00 2.23; Mo 4.54 10.28 2.23; Mo 7.27 10.28 2.23; Mo 7.27 2.57 2.23; Mo 10.00 2.57 2.23; Mo 0.91 5.14 2.23"}}], "denser_layers": "With 20 copies DFT's relaxations left no such layer: a copy rose out of contact with the slab (2 starts). So the last row is where the search ended, and a real layer may saturate before or after it.", "unevenness": "In rev-vdW-DF2 these counts lie above patches of a thinner and a denser layer: 4 (2.80 eV a cell), 6 (3.76 eV a cell), 8 (3.58 eV a cell), 10 (4.09 eV a cell), 12 (3.22 eV a cell), 14 (2.48 eV a cell). Either the copies gather into islands, or the cell or the search missed a lower arrangement.", "whether_the_methods_agree_on_further_copies": {"margin_eV": 0.05, "on_each_member's_sign": {"agree": 8, "disagree": 0}, "on_each_pair's_order": {"agree": 27, "disagree": 0, "too_close_to_tell": 1}}, "run_times": ["a search for a fragment's layers with the learned potential PET-MAD (88 atoms): 948 s on 16 vCPUs (AMD EPYC).", "anneals by molecular dynamics, and relaxations with a learned potential, and not DFT, 9 runs (65 to 84 atoms): 85 to 136 s each on one shared H100.", "relaxations with a learned potential, and not DFT, 9 runs (65 to 84 atoms): 1 to 3 s each on one shared H100.", "rev-vdW-DF2 relaxation of a slab in our DFT code, 29 runs (64 to 84 atoms): 28 to 158 s each on 16 vCPUs (AMD EPYC).", "rev-vdW-DF2 single point on a slab in our DFT code, with a search for lower electronic states, 10 runs (64 to 80 atoms): 19 to 311 s each on 16 vCPUs (AMD EPYC).", "r²SCAN+rVV10 single point on a slab in our DFT code, with a search for lower electronic states, 9 runs (64 to 80 atoms): 100 to 174 s each on 16 vCPUs (AMD EPYC).", "optB88-vdW single point on a slab in our DFT code, with a search for lower electronic states, 9 runs (64 to 80 atoms): 34 to 64 s each on 16 vCPUs (AMD EPYC).", "RPBE single point on a slab in our DFT code, with a search for lower electronic states, 9 runs (64 to 80 atoms): 31 to 43 s each on 16 vCPUs (AMD EPYC).", "rev-vdW-DF2 force constants of an adsorbate by finite differences in our DFT code, 8 runs (65 to 80 atoms): 67 to 92 s each on 16 vCPUs (AMD EPYC)."]}